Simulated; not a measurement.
{"formula": "K3Ac3PuSe8", "space_group": "R-3m", "property": "relaxed structure and formation energy", "method": {"name": "r²SCAN+rVV10", "program": "dft", "known_error": "On compounds of Pa to Cm in our tests, with or without rVV10, it missed over 50 measured formation enthalpies by 0.07 to 0.08 eV per atom and 147 volumes by 2.2% on average."}, "notes": ["A learned potential took the relaxation's first steps, and DFT finished it. No distortion of lower symmetry was looked for, except any that an order of spins or orbitals brings, so the crystal may be unstable against one.", "The values with spin–orbit coupling rest on a further run, with no atom moved and the spins started along c. All the others leave it out. With Pa to Cm we haven't tested the coupling's effect on the formation energy against measurement, and it can differ much between functionals and between programs.", "The hull is built from a list of measured and predicted phases of these elements, in the same method. Most of those were relaxed by a learned potential and then loosely by DFT, which in a few left the potential's cell as it was.", "In our tests the cohesive energies of Th to Cm missed by up to 1 eV per atom.", "The density takes Pu's mass number as 244.", "A label such as Se1 counts that element's sites, in the structure's order.", "The formation energy is relative to bcc K, fcc Ac, distorted δ-Pu (not its usual form, antiferromagnetic in r²SCAN+rVV10, unlike the real metal) and trigonal Se.", "Our list of phases has no other structure of this formula, so none was compared.", "A partly filled 5f shell has several states in r²SCAN, and a calculation can end in one that is up to 0.1 eV per atom above the lowest, with another gap and another ranking of the magnetic orders.", "The moments on plutonium are the spins alone, without the orbital moment, which opposes the spin and is usually as large or larger. The real moments on plutonium, and their order, may be quite different, or they may vanish. With five 5f electrons plutonium's real moment is about 1 μB at most, and with six it is zero, so a larger spin here doesn't mean a larger real moment.", "Actinium and plutonium have no stable isotopes, so this crystal is radioactive.", "With spin–orbit coupling a gap in r²SCAN+rVV10 is usually too narrow, so it needn't be nearer the real one than the gap without.", "r²SCAN+rVV10 can choose the wrong magnetic order, or give one to a crystal that really has none."], "caution": "Some of these results are doubtful; see the notes after them.", "values": {"formation_energy_eV_per_atom": -1.962, "energy_above_hull_meV_per_atom": 61, "cohesive_energy_eV_per_atom": 4.6, "band_gap_eV": 0.8, "gap_is_direct": false, "least_direct_gap_eV": 0.82, "density_g_per_cm3": 5.27, "volume_Å3_per_atom": 35.19, "magnetic_order": "antiferromagnetic", "kind_of_order_is_decided_in_this_method": false, "net_moment_μB_per_formula_unit": 0.0, "formation_energy_with_spin_orbit_eV_per_atom": -1.966, "band_gap_with_spin_orbit_eV": 0.67, "dimensions_of_bonding": 3, "is_polar": false, "nearest_neighbours_Å": {"Pu–Se": 2.86, "Ac–Se": 3.1, "K–Se": 3.33}, "neighbours": {"K": "6 Se (2 at 3.33 and 4 at 3.34 Å) [KSe₆ octahedron, angles 77 to 103°]", "Ac": "6 Se (2 at 3.10 and 4 at 3.11 Å) [AcSe₆ octahedron, angles 79 to 101°]", "Pu": "6 Se at 2.86 Å [PuSe₆ octahedron]", "Se1": "3 Ac at 3.10 Å and 3 K at 3.33 Å", "Se2": "1 Pu at 2.86 Å, 2 Ac at 3.11 Å and 2 K at 3.34 Å"}, "lowest_mixture_of_other_formulas": [{"formula": "KAcSe2", "space_group": "R-3m", "share_of_atoms": 0.533, "formation_energy_eV_per_atom": -2.096, "structure_is_by_analogy": true}, {"formula": "KPuSe2", "space_group": "R-3m", "share_of_atoms": 0.267, "formation_energy_eV_per_atom": -1.837, "structure_is_from": "Alexandria"}, {"formula": "AcSe2", "space_group": "P2_1/c", "share_of_atoms": 0.2, "formation_energy_eV_per_atom": -2.076, "structure_is_by_analogy": true}], "energy_above_that_mixture_meV_per_atom": 61}, "structure": {"cell": {"a": 8.963, "c": 22.76}, "sites": [["K", "9d", 0.5, 0, 0.5], ["Ac", "9e", 0.5, 0, 0], ["Pu", "3a", 0, 0, 0], ["Se", "6c", 0, 0, 0.2586], ["Se", "18h", 0.1541, 0.8459, 0.069]], "relaxed_in": "r²SCAN+rVV10", "before_relaxation": {"source": "a calculated one from the Alexandria database", "space_group": "R-3m", "cell": {"a": 9.019, "c": 23.327}, "sites": [["K", "9d", 0.5, 0, 0.5], ["Ac", "9e", 0.5, 0, 0], ["Pu", "3a", 0, 0, 0], ["Se", "6c", 0, 0, 0.2603], ["Se", "18h", 0.1541, 0.8459, 0.0673]]}}, "notes_on_the_results": {"notes": ["Through its 6 Se, Ac shares edges with 4 Ac and 2 Pu. Through its 6 Se, Pu shares edges with 6 Ac. That count leaves out K.", "The magnetic order is undecided, since the lowest states are too close to rank with confidence.", "The gap depends on the order: in r²SCAN+rVV10 and on the same k-points, another state, with a net moment of 4.0 μB per formula unit, has a gap that is 0.10 eV narrower.", "Its gap is called direct or indirect in the zone of the magnetic cell, which is twice as large as the crystal's primitive cell and folds its bands. r²SCAN puts the filled 5f levels of plutonium too high and the empty ones too low, so the real gap may be much wider than r²SCAN's.", "Its band edges weren't searched for again with spin–orbit coupling, so its gap with that may be too wide.", "A run with spin–orbit coupling can settle in several states, so it was started both afresh and from the saved density of a run without the coupling. The start from the density gives the values with the coupling, since it ended 31 meV per Pu atom below the fresh start, which had a gap of 0.85 eV. These starts can't rule out a still lower state. Each run that read the density was on the DFT code, and its time includes a repeat of the run that saved it."]}, "run_times": {"relaxation_and_ground_state": ["The learned potential PET-OMat, first guess at the structure, which DFT may not use (15 atoms): 9 s on 4 vCPUs (AMD EPYC).", "r²SCAN+rVV10 single point, 3 runs (15 atoms, spin-polarised): from 41 s (3×3×3 k-mesh, light settings) to 95 s (16 k-points) on 4 vCPUs (AMD EPYC), summing to 3.2 min.", "r²SCAN+rVV10 single point, 5 runs (spin-polarised): from 44 s to 3.0 min (both of those: 30 atoms, 16 k-points, light settings) on 16 vCPUs, summing to 9.2 min.", "r²SCAN+rVV10 relaxation, 5 runs (spin-polarised): from 3.1 min (15 atoms, 108 k-points, 2 steps) to 24 min (30 atoms, 24 k-points, 9 steps) on 16 vCPUs (Intel Xeon), summing to 54 min.", "r²SCAN+rVV10 single point with band energies, 3 runs (30 atoms, spin-polarised): from 2.0 min (15 k-points, bands at 9 k-points) to 11 min (48 k-points, bands at 55 k-points) on 16 vCPUs, summing to 17 min.", "r²SCAN+rVV10+SOC single point with band energies, 2 runs (30 atoms, 15 k-points, bands at 9 k-points): 35 to 46 min each on 16 vCPUs (Intel Xeon).", "Together these used 43 vCPU-hours."]}}